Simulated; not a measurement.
{"formula": "AgPt(SO4)2", "space_group": "C2/m", "property": "Bader charges", "method": {"name": "r²SCAN, with Bader's analysis of the density", "program": "our DFT code", "known_error": "In our tests on over 100 crystals, our DFT code's and VASP's mean charges of an element differed by 0.01 e in the median, and by about 0.3 e at most, in perchlorates, where our DFT code's match a calculation with all the electrons."}, "notes": ["Sites are numbered by element in the order of the structure's list, and are given only where an element's atoms differ by 0.05 e or more.", "A Bader charge is not an oxidation state: in a salt it's usually smaller, and in an alloy it also counts how the atoms share the space.", "Our own script averages the atoms' charges, and gives any maximum of the density on a bond between two like atoms of a non-metal or metalloid to those atoms.", "The values leave out spin–orbit coupling.", "The remaining notes are on the crystal's structure and ground state.", "The magnetic orders were compared without spin–orbit coupling, which is strong on Pt, and can change which is lowest.", "r²SCAN can choose the wrong magnetic order, or give one to a crystal that really has none."], "caution": "The crystal's structure or ground state is in some doubt; see the notes after the results.", "values": {"mean_charges_e": {"Ag": 0.83, "Pt": 1.51, "S": 4.01, "O": -1.3}, "charges_of_unlike_sites_e": {"O1": -1.36, "O2": -1.34, "O3": -1.24}, "mean_basin_volumes_Å3": {"Ag": 19.7, "Pt": 14.5, "S": 3.8, "O": 14.1}}, "structure": {"cell": {"a": 8.401, "b": 5.118, "c": 7.344, "beta": 92.7}, "sites": [["Ag", "2a", 0, 0, 0], ["Pt", "2c", 0, 0, 0.5], ["S", "4i", 0.3643, 0, 0.2839], ["O", "4i", 0.2816, 0, 0.1075], ["O", "4i", 0.2702, 0, 0.4447], ["O", "8j", 0.0253, 0.2611, 0.7091]], "relaxed_in": "r²SCAN", "starting_structure": "a calculated one, made by putting other elements into a structure from the Materials Project or the Crystallography Open Database and relaxing it with the learned potential PET-OMat"}, "ground_state": {"method": "r²SCAN", "program": "our DFT code", "energy_above_hull_meV_per_atom": 22, "magnetic_order": "antiferromagnetic"}, "notes_on_the_results": {"notes": ["The remaining notes are on the crystal's structure and ground state.", "Without a U, the gap in r²SCAN of a compound with moments on an open d shell can be several times too narrow."]}, "run_times": {"this_property": ["Our DFT code, r²SCAN single point with Bader charges (24 atoms, 144 k-points, spin-polarised): 23 s on 16 vCPUs (AMD EPYC)."]}}